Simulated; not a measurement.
{"formula": "AgAlS2", "space_group": "I-42d", "property": "the band gap in LAK, TASK, mTASK or HLE17, semilocal stand-ins for a hybrid", "method": {"name": "a meta-GGA made for gaps, starting from the crystal as relaxed in r²SCAN", "program": "VASP 6.6.1", "settings": {"functional": "LAK"}, "run_in": "LAK", "in_general": "Each meta-GGA is self-consistent on the ground state's structure and magnetic order, without spin–orbit coupling. In our tests against measured gaps, mean errors for s–p semiconductors and wide-gap insulators were: TASK +0.1 and −0.5 eV, mTASK +0.4 and +0.5, LAK −0.2 and −2.4, HLE17 −0.3 and −1.7, and r²SCAN −0.6 and −2.5. All were low for oxides with empty d shells, and TASK averaged −0.7 in oxides and fluorides. VASP gives the levels, and our own scripts find the band edges. Any check in GPAW calls Libxc through a wrapper of our own for LAK and HLE17, and makes some of its PAW files afresh."}, "structure": {"cell": {"a": 5.732, "c": 10.34}, "sites": [["Ag", "4a", 0, 0, 0], ["Al", "4b", 0, 0, 0.5], ["S", "8d", 0.2953, 0.25, 0.125]], "relaxed_in": "r²SCAN", "starting_structure": "a measured one from the Crystallography Open Database"}, "values": {"band_gap_in_LAK_in_eV": 2.94, "excess_of_the_least_direct_gap_over_the_band_gap_in_LAK_in_eV": 0.02}, "notes_on_the_results": {"notes": ["Band gap in LAK, by VASP, on the structure that r²SCAN gave: 2.94 eV, indirect, from a point near k = (0.56, 0, 0) to Γ. The least direct gap is 2.96 eV, at Γ. Here k is in the reciprocal axes of the conventional cell.", "Band gap in r²SCAN itself, by our DFT code in the ground state: 2.50 eV, indirect, from a point near k = (0.57, 0, 0) to Γ."]}, "run_times": {"this_calculation": ["VASP, LAK ground state and band-edge search (8 atoms, 75 k-points): 2.5 min on 16 vCPUs (AMD EPYC)."]}}